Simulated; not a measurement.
{"formula": "CrHf3Se8", "space_group": "R-3m", "property": "one free layer's structure and bands, and the energy to peel it off the crystal", "method": {"name": "r²SCAN+rVV10", "program": "dft", "known_error": "Layers with moments or a Hubbard U are all but untested against measurement, and in our tests of r²SCAN+rVV10 on others its exfoliation energies lay within the wide scatter of measurements for three crystals and 35% under the one measurement for a fourth, and of gapless layers only graphene has been compared, whose work function it put 0.3 eV too low."}, "notes": ["The layer's values leave out spin–orbit coupling.", "The free layer keeps the order of spins that it has within the crystal, though the crystal as a whole is antiferromagnetic, and no other was tried.", "r²SCAN can give a metal moments that the real one lacks, so the layer's may be false, and so may the bands that it has with them.", "The shortest contact between the crystal's layers is Se–Se.", "The layer was relaxed with about 14 Å of vacuum between its images, keeping its symmetry, and wasn't tested for distortions or unstable vibrations. Its cell is converged to about 0.3% by its stress, with any steps made between relaxations in fixed cells.", "The space group and the ground state are the bulk crystal's, as are the sizes of the errors in the later notes, though their warnings about the method hold for the layer too.", "The remaining notes are on the crystal's structure and ground state.", "Without a U, r²SCAN+rVV10 can turn an insulating sulfide or selenide with moments into a metal, as r²SCAN did GaV₄S₈ in our tests, though most such metals had no gap in HSE06 either.", "r²SCAN+rVV10 can give a metal moments that are too large, or that the real one lacks, and can choose the wrong order."], "caution": "Some of these results are doubtful; see the notes after them.", "values": {"exfoliation_energy_meV_per_Å2": 17.6, "exfoliation_energy_meV_per_atom": 69, "exfoliation_energy_from_a_better_stacking_meV_per_Å2": 20.0, "layer_band_gap_eV": 0.0, "layer_states_at_fermi_level_per_eV_per_atom": 0.22, "layer_work_function_eV": 6.2, "layer_magnetic_order": "ferromagnetic", "layer_net_moment_μB_per_formula_unit": 2.78, "layer_thickness_between_outermost_nuclei_Å": 3.23, "layer_strain_when_freed_percent": -0.5, "layer_spacing_in_the_crystal_Å": 6.29, "shortest_contact_between_layers_Å": 3.77}, "structure": {"free_layer": {"layer_group_in_its_standard_setting": "p-3m1", "cell": {"a": 7.322, "b": 7.322, "gamma": 120.0}, "columns": ["element", "x", "y", "height_Å", "moment_within_its_sphere_μB"], "atoms": [["Cr", 0.0, 0.0, 0.0, 2.81], ["Hf", 0.0, 0.5, 0.0, 0.01], ["Hf", 0.5, 0.0, 0.0, 0.01], ["Hf", 0.5, 0.5, 0.0, 0.01], ["Se", 0.3333, 0.6667, -1.614, -0.01], ["Se", 0.3221, 0.1611, -1.554, -0.04], ["Se", 0.8389, 0.1611, -1.554, -0.04], ["Se", 0.8389, 0.6779, -1.554, -0.04], ["Se", 0.1611, 0.3221, 1.554, -0.04], ["Se", 0.1611, 0.8389, 1.554, -0.04], ["Se", 0.6779, 0.8389, 1.554, -0.04], ["Se", 0.6667, 0.3333, 1.614, -0.01]], "relaxed_in": "r²SCAN+rVV10"}, "bulk_crystal": {"cell": {"a": 7.361, "c": 18.88}, "sites": [["Cr", "3a", 0, 0, 0], ["Hf", "9e", 0.5, 0, 0], ["Se", "6c", 0, 0, 0.2487], ["Se", "18h", 0.1612, 0.8388, 0.0815]], "relaxed_in": "r²SCAN+rVV10", "starting_structure": "a calculated one from the Alexandria database"}}, "ground_state": {"method": "r²SCAN+rVV10", "program": "dft", "energy_above_hull_meV_per_atom": 50, "magnetic_order": "antiferromagnetic", "kind_of_order_is_decided_in_this_method": false}, "notes_on_the_results": {"notes": ["By an estimate from runs of rigid layers, the crystal would gain 2.4 meV/Å² by sliding its layers to another stacking.", "The remaining notes are on the crystal's structure and ground state.", "The crystal's relaxation began in space group C2/m with 12 atoms in the primitive cell, and ended within 0.03 Å of the higher symmetry of space group R-3m.", "The magnetic order is undecided, since the lowest states are too close to rank with confidence.", "The ground state's Fermi level lies about 0.5 eV below a gap of about 0.7 eV, with 2 holes between them for every 24 atoms."]}, "run_times": {"this_property": ["r²SCAN+rVV10 single point, 10 runs (spin-polarised): from 24 s (12 atoms, 64 k-points, cell with vacuum) to 8.5 min (24 atoms, 384 k-points) on 16 vCPUs (AMD EPYC), summing to 47 min.", "r²SCAN+rVV10 relaxation in a fixed cell, 3 runs (12 atoms, 64 k-points, spin-polarised, cell with vacuum, 4 steps): 17 to 18 s each on 16 vCPUs (AMD EPYC), summing to 53 s.", "r²SCAN+rVV10 single point with band energies (12 atoms, 64 k-points, bands at 51 k-points, spin-polarised, cell with vacuum): 44 s on 16 vCPUs (AMD EPYC).", "Together these used 13 vCPU-hours."]}}